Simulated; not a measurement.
{"formula": "C12H19O4P", "space_group": "P2_1", "property": "Bader charges", "method": {"name": "r²SCAN+rVV10, with Bader's analysis of the density", "program": "our DFT code", "known_error": "In our tests on over 100 crystals, our DFT code's and VASP's mean charges of an element differed by 0.01 e in the median, and by about 0.3 e at most, in perchlorates, where our DFT code's match a calculation with all the electrons."}, "notes": ["Sites are numbered by element in the order of the structure's list, and are given only where an element's atoms differ by 0.05 e or more.", "A Bader charge is not an oxidation state: in a salt it's usually smaller, and in an alloy it also counts how the atoms share the space.", "Our own script averages the atoms' charges, and gives any maximum of the density on a bond between two like atoms of a non-metal or metalloid to those atoms.", "The remaining notes are on the crystal's structure and ground state.", "In a crystal of molecules, the gap in r²SCAN+rVV10 was typically 35 to 45% narrower than by G₀W₀ in our tests."], "caution": "The crystal's structure or ground state is in some doubt; see the notes after the results.", "structure": {"cell": {"a": 9.753, "b": 6.434, "c": 10.409, "beta": 99.71}, "sites": [["C", "2a", 0.0391, 0, 0.1771], ["C", "2a", 0.0166, 0.2782, 0.8399], ["C", "2a", 0.0666, 0.2836, 0.6089], ["C", "2a", 0.1017, 0.2159, 0.7374], ["C", "2a", 0.1026, 0.6235, 0.1589], ["C", "2a", 0.1432, 0.2232, 0.5144], ["C", "2a", 0.2154, 0.0817, 0.7654], ["C", "2a", 0.253, 0.0851, 0.5455], ["C", "2a", 0.2905, 0.0079, 0.6719], ["C", "2a", 0.3444, 0.6362, 0.6407], ["C", "2a", 0.4011, 0.842, 0.7011], ["C", "2a", 0.4635, 0.4023, 0.3446], ["H", "2a", 0.0202, 0.8887, 0.4174], ["H", "2a", 0.1199, 0.0149, 0.263], ["H", "2a", 0.086, 0.0429, 0.0929], ["H", "2a", 0.0839, 0.2708, 0.9346], ["H", "2a", 0.0437, 0.6112, 0.8144], ["H", "2a", 0.0641, 0.4647, 0.1419], ["H", "2a", 0.1159, 0.2834, 0.4161], ["H", "2a", 0.1615, 0.6634, 0.0819], ["H", "2a", 0.1736, 0.6267, 0.2522], ["H", "2a", 0.2517, 0.5882, 0.6787], ["H", "2a", 0.3104, 0.0338, 0.4706], ["H", "2a", 0.3158, 0.6495, 0.5348], ["H", "2a", 0.3872, 0.4446, 0.0429], ["H", "2a", 0.3821, 0.2894, 0.3093], ["H", "2a", 0.4254, 0.8347, 0.1035], ["H", "2a", 0.4277, 0.5556, 0.3083], ["H", "2a", 0.423, 0.8188, 0.8062], ["H", "2a", 0.4222, 0.5133, 0.6622], ["H", "2a", 0.4762, 0.405, 0.4508], ["P", "2a", 0.372, 0.113, 0.9938], ["O", "2a", 0.251, 0.0081, 0.8949], ["O", "2a", 0.3174, 0.3271, 0.0291], ["O", "2a", 0.3823, 0.9735, 0.1164], ["O", "2a", 0.4936, 0.628, 0.0586]], "relaxed_in": "r²SCAN+rVV10", "starting_structure": "a measured one from the Crystallography Open Database"}, "values": {"mean_charges_e": {"C": 0.03, "H": 0.09, "P": 3.88, "O": -1.47}, "charges_of_unlike_sites_e": {"C1": -0.01, "C2": 0.08, "C3": -0.04, "C4": 0.01, "C5": -0.01, "C6": -0.03, "C7": 0.35, "C8": -0.04, "C9": 0.01, "C10": -0.01, "C11": 0.09, "C12": -0.01, "H1": 0.06, "H2": 0.0, "H3": 0.01, "H4": 0.02, "H5": 0.0, "H6": 0.01, "H7": 0.05, "H8": 0.02, "H9": 0.0, "H10": 0.02, "H11": 0.04, "H12": 0.0, "H13": 0.68, "H14": 0.02, "H15": 0.67, "H16": 0.0, "H17": -0.01, "H18": 0.01, "H19": 0.01, "O1": -1.41, "O2": -1.48, "O3": -1.46, "O4": -1.53}, "mean_basin_volumes_Å3": {"C": 9.8, "H": 6.5, "P": 2.8, "O": 16.7}}, "ground_state": {"method": "r²SCAN+rVV10", "program": "our DFT code", "energy_above_hull_meV_per_atom": 85, "magnetic_order": "none"}, "notes_on_the_results": {"notes": ["The basins leave out 3% of the cell, where the density is under 0.001 electrons per bohr³.", "The remaining notes are on the crystal's structure and ground state.", "The crystal's relaxation moved far from the starting structure.", "Its volume ends 9% smaller and its cell's c ends 7% shorter than in the measured structure from which it began. The calculation leaves out thermal and zero-point expansion."]}, "run_times": {"this_property": ["Our DFT code, r²SCAN+rVV10 single point with Bader charges (72 atoms, 60 k-points): 42 s on 16 vCPUs (Intel Xeon)."]}}